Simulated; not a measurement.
{"series": "Crystals in Pnma with 4 Cu, 4 Zr and 4 X in the primitive cell: Hall coefficients", "what_changes": "the element X, and at times its site or the structure's type", "about": "These values are gathered from the members' own records, and the series may have further members that aren't given here. A pair of members is compared in the methods that have both. The methods disagree on it if two put it in opposite orders, each by more than any stated margin, and it's otherwise too close to tell if one is within that margin. Signs are counted likewise. A percentage is null where the mean size is within the margin. Agreement between methods doesn't show that they're right.", "quantities": [{"quantity": "the mean weak-field Hall coefficient at 295 K, for equal mean free paths, in 1e-10 m³/C", "methods_and_checks": ["Plane-wave PAW DFT, on perfect crystals at zero pressure, some of which may really be disordered, or stable only at another pressure or temperature. The main method is r²SCAN. Every method takes the main one's 0 K lattice. The transport is semiclassical, and the scattering isn't calculated: all states are assumed to have equal paths. The mean is a third of the Hall tensor's trace, and is negative for electrons. Our Hall coefficients missed their lab check, which was fixed beforehand for equal paths. In 15 nonmagnetic compounds at room temperature, two of them silicides and none an aluminide, the main method's differed from the measured ones by a median 59%, with one sign wrong, and 5 of 14 elements' signs were wrong too. For equal times the compounds' differed by 57%, with no sign wrong. With the phonons' own scattering they differed by 39%, with no sign wrong, in the 14 that gave a value. Most of the measurements are of films or were read off figures, and three doubtful ones were left out. Other studies of three of our worst misses, which we looked for only afterwards, differ from those used by up to tenfold and lie nearer to ours, so these figures may overstate our errors up to twofold."], "members": [{"member": "ZrCuSi (Pnma)", "note": "In HSE06 the program warned of a possible lower state, with a gap or unpaired spins, though true metals can get that warning too. None was searched for.", "r²SCAN": 2.84, "PBEsol": 2.97, "LAK": 2.92, "HSE06": 2.94, "r²SCAN with spin–orbit coupling": 2.94}, {"member": "ZrCuGe (Pnma)", "note": "In HSE06 the program warned of a possible lower state, with a gap or unpaired spins, though true metals can get that warning too. None was searched for.", "r²SCAN": 2.63, "PBEsol": 2.78, "LAK": 2.69, "HSE06": 2.75, "r²SCAN with spin–orbit coupling": 2.65}, {"member": "ZrCuSn (Pnma)", "note": "In HSE06 the program warned of a possible lower state, with a gap or unpaired spins, though true metals can get that warning too. None was searched for. In r²SCAN its ρλ differs 2-fold between directions, so a polycrystal's Hall coefficient can lie far from this mean.", "r²SCAN": 5.57, "PBEsol": 5.14, "LAK": 5.7, "HSE06": 6.16, "r²SCAN with spin–orbit coupling": 5.54}], "agreement": {"margin": 0.05, "all methods": {"on_each_member's_sign": {"agree": 3, "disagree": 0}, "on_each_pair's_order": {"agree": 3, "disagree": 0}}, "PBEsol against r²SCAN": {"on_each_member's_sign": {"agree": 3, "disagree": 0}, "on_each_pair's_order": {"agree": 3, "disagree": 0}, "mean_difference": -0.05, "mean_absolute_difference_as_percent_of_the_mean_size": 6.4, "mean_absolute_difference_in_changes_between_members_as_percent_of_their_mean_size": 19.7}, "LAK against r²SCAN": {"on_each_member's_sign": {"agree": 3, "disagree": 0}, "on_each_pair's_order": {"agree": 3, "disagree": 0}, "mean_difference": 0.09, "mean_absolute_difference_as_percent_of_the_mean_size": 2.4, "mean_absolute_difference_in_changes_between_members_as_percent_of_their_mean_size": 2.4}, "HSE06 against r²SCAN": {"on_each_member's_sign": {"agree": 3, "disagree": 0}, "on_each_pair's_order": {"agree": 3, "disagree": 0}, "mean_difference": 0.27, "mean_absolute_difference_as_percent_of_the_mean_size": 7.3, "mean_absolute_difference_in_changes_between_members_as_percent_of_their_mean_size": 16.7}, "r²SCAN with spin–orbit coupling against r²SCAN": {"on_each_member's_sign": {"agree": 3, "disagree": 0}, "on_each_pair's_order": {"agree": 3, "disagree": 0}, "mean_difference": 0.03, "mean_absolute_difference_as_percent_of_the_mean_size": 1.4, "mean_absolute_difference_in_changes_between_members_as_percent_of_their_mean_size": 4.4}}}, {"quantity": "the mean weak-field Hall coefficient at 295 K, for equal relaxation times, in 1e-10 m³/C", "methods_and_checks": ["Plane-wave PAW DFT, on perfect crystals at zero pressure, some of which may really be disordered, or stable only at another pressure or temperature. The main method is r²SCAN. Every method takes the main one's 0 K lattice. The transport is semiclassical, and the scattering isn't calculated: all states are assumed to have equal times. The mean is a third of the Hall tensor's trace, and is negative for electrons. Our Hall coefficients missed their lab check, which was fixed beforehand for equal paths. In 15 nonmagnetic compounds at room temperature, two of them silicides and none an aluminide, the main method's differed from the measured ones by a median 59%, with one sign wrong, and 5 of 14 elements' signs were wrong too. For equal times the compounds' differed by 57%, with no sign wrong. With the phonons' own scattering they differed by 39%, with no sign wrong, in the 14 that gave a value. Most of the measurements are of films or were read off figures, and three doubtful ones were left out. Other studies of three of our worst misses, which we looked for only afterwards, differ from those used by up to tenfold and lie nearer to ours, so these figures may overstate our errors up to twofold."], "members": [{"member": "ZrCuSi (Pnma)", "note": "In HSE06 the program warned of a possible lower state, with a gap or unpaired spins, though true metals can get that warning too. None was searched for.", "r²SCAN": 3.52, "PBEsol": 3.64, "LAK": 3.65, "HSE06": 3.98, "r²SCAN with spin–orbit coupling": 3.7}, {"member": "ZrCuGe (Pnma)", "note": "In HSE06 the program warned of a possible lower state, with a gap or unpaired spins, though true metals can get that warning too. None was searched for.", "r²SCAN": 3.61, "PBEsol": 3.58, "LAK": 3.75, "HSE06": 4.15, "r²SCAN with spin–orbit coupling": 3.63}, {"member": "ZrCuSn (Pnma)", "note": "In HSE06 the program warned of a possible lower state, with a gap or unpaired spins, though true metals can get that warning too. None was searched for. In r²SCAN its ρλ differs 2-fold between directions, so a polycrystal's Hall coefficient can lie far from this mean.", "r²SCAN": 6.34, "PBEsol": 5.93, "LAK": 6.45, "HSE06": 7.2, "r²SCAN with spin–orbit coupling": 6.27}], "agreement": {"margin": 0.05, "all methods": {"on_each_member's_sign": {"agree": 3, "disagree": 0}, "on_each_pair's_order": {"agree": 2, "disagree": 1}}, "PBEsol against r²SCAN": {"on_each_member's_sign": {"agree": 3, "disagree": 0}, "on_each_pair's_order": {"agree": 2, "disagree": 1}, "mean_difference": -0.107, "mean_absolute_difference_as_percent_of_the_mean_size": 4.2, "mean_absolute_difference_in_changes_between_members_as_percent_of_their_mean_size": 18.8}, "LAK against r²SCAN": {"on_each_member's_sign": {"agree": 3, "disagree": 0}, "on_each_pair's_order": {"agree": 3, "disagree": 0}, "mean_difference": 0.127, "mean_absolute_difference_as_percent_of_the_mean_size": 2.8, "mean_absolute_difference_in_changes_between_members_as_percent_of_their_mean_size": 1.1}, "HSE06 against r²SCAN": {"on_each_member's_sign": {"agree": 3, "disagree": 0}, "on_each_pair's_order": {"agree": 3, "disagree": 0}, "mean_difference": 0.62, "mean_absolute_difference_as_percent_of_the_mean_size": 13.8, "mean_absolute_difference_in_changes_between_members_as_percent_of_their_mean_size": 14.2}, "r²SCAN with spin–orbit coupling against r²SCAN": {"on_each_member's_sign": {"agree": 3, "disagree": 0}, "on_each_pair's_order": {"agree": 2, "disagree": 1}, "mean_difference": 0.0433, "mean_absolute_difference_as_percent_of_the_mean_size": 2.0, "mean_absolute_difference_in_changes_between_members_as_percent_of_their_mean_size": 8.9}}}, {"quantity": "the transverse magnetoresistance at 295 K, in 10 T and for a path of 10 nm, in %", "methods_and_checks": ["Plane-wave PAW DFT, on perfect crystals at zero pressure, some of which may really be disordered, or stable only at another pressure or temperature. The main method is r²SCAN. Every method takes the main one's 0 K lattice. The transport is semiclassical, and the scattering isn't calculated: all states are assumed to have equal paths. It's a mean over three axes at right angles, and has no lab check."], "members": [{"member": "ZrCuSi (Pnma)", "note": "In HSE06 the program warned of a possible lower state, with a gap or unpaired spins, though true metals can get that warning too. None was searched for.", "r²SCAN": 1.5, "PBEsol": 1.6, "LAK": 1.5, "HSE06": 1.5, "r²SCAN with spin–orbit coupling": 2.3}, {"member": "ZrCuGe (Pnma)", "note": "In HSE06 the program warned of a possible lower state, with a gap or unpaired spins, though true metals can get that warning too. None was searched for.", "r²SCAN": 1.7, "PBEsol": 1.7, "LAK": 1.6, "HSE06": 1.6, "r²SCAN with spin–orbit coupling": 2.4}, {"member": "ZrCuSn (Pnma)", "note": "In HSE06 the program warned of a possible lower state, with a gap or unpaired spins, though true metals can get that warning too. None was searched for.", "r²SCAN": 1.3, "PBEsol": 1.5, "LAK": 1.3, "HSE06": 1.3, "r²SCAN with spin–orbit coupling": 2.0}], "agreement": {"margin": 0.01, "all methods": {"on_each_member's_sign": {"agree": 3, "disagree": 0}, "on_each_pair's_order": {"agree": 3, "disagree": 0}}, "PBEsol against r²SCAN": {"on_each_member's_sign": {"agree": 3, "disagree": 0}, "on_each_pair's_order": {"agree": 3, "disagree": 0}, "mean_difference": 0.1, "mean_absolute_difference_as_percent_of_the_mean_size": 6.7, "mean_absolute_difference_in_changes_between_members_as_percent_of_their_mean_size": 50.0}, "LAK against r²SCAN": {"on_each_member's_sign": {"agree": 3, "disagree": 0}, "on_each_pair's_order": {"agree": 3, "disagree": 0}, "mean_difference": -0.0333, "mean_absolute_difference_as_percent_of_the_mean_size": 2.2, "mean_absolute_difference_in_changes_between_members_as_percent_of_their_mean_size": 25.0}, "HSE06 against r²SCAN": {"on_each_member's_sign": {"agree": 3, "disagree": 0}, "on_each_pair's_order": {"agree": 3, "disagree": 0}, "mean_difference": -0.0333, "mean_absolute_difference_as_percent_of_the_mean_size": 2.2, "mean_absolute_difference_in_changes_between_members_as_percent_of_their_mean_size": 25.0}, "r²SCAN with spin–orbit coupling against r²SCAN": {"on_each_member's_sign": {"agree": 3, "disagree": 0}, "on_each_pair's_order": {"agree": 3, "disagree": 0}, "mean_difference": 0.733, "mean_absolute_difference_as_percent_of_the_mean_size": 48.9, "mean_absolute_difference_in_changes_between_members_as_percent_of_their_mean_size": 25.0}}}]}